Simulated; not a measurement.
{"formula": "Sr3Ga2P4", "space_group": "C2/c", "property": "point defect", "of": {"defect": "Ga on Sr's site", "site": ["Sr", "8f", 0.1235, 0.3712, 0.5393]}, "method": {"name": "HSE06 supercell at one k-point, with the atoms held where r²SCAN left them after a search in PBEsol, and corrected for its size", "program": "VASP 6.6.1, with our DFT code for the band gap and the permittivities, and pydefect 0.10.1 for the correction", "known_error": "This sort of defect wasn't checked systematically, but donors' levels deeper than 0.1 eV were 0.3 eV from measured ones on average, and anion vacancies' 0.5 eV."}, "notes": ["Only the nearest neighbours are listed, so longer bonds may be left out.", "The remaining notes are on the crystal's structure and ground state.", "The gap in r²SCAN is typically 20 to 30% too narrow, by our tests."], "caution": "The crystal's structure or ground state is in some doubt; see the notes after the results.", "values": {"host_band_gap_eV": 1.77, "stable_charges": [1, -1], "transition_levels": [{"charges": "+1/-1", "above_valence_band_eV": 0.55, "below_conduction_band_eV": 1.23}]}, "structure": {"cell": {"a": 13.201, "b": 10.219, "c": 6.661, "beta": 90.41}, "sites": [["Sr", "4e", 0, 0.1003, 0.25], ["Sr", "8f", 0.1235, 0.3712, 0.5393], ["Ga", "8f", 0.2037, 0.1205, 0.9174], ["P", "8f", 0.1194, 0.3231, 0.0224], ["P", "8f", 0.1581, 0.0817, 0.5757]], "relaxed_in": "r²SCAN", "starting_structure": "a calculated one from the Materials Project"}, "ground_state": {"method": "r²SCAN", "program": "our DFT code", "energy_above_hull_meV_per_atom": 0, "magnetic_order": "none"}, "notes_on_the_results": {"notes": ["Charges from +1 to −3 were calculated, in a supercell of 54 atoms whose images lie 10.2 Å apart. There, at one mean-value k-point, away from Γ, VASP relaxed 21 defect structures with PBEsol, and then, with r²SCAN, the best at each charge that the defect held. A relaxation stops, often at its first step in the second functional, once it is predicted to gain under 4 meV more in the first or 8 meV in the second, and that gain is counted. One that runs out of steps may have up to 50 meV left. The size correction (after Kumagai and Oba) uses a static permittivity of 14.8 to 18.5 by axis. Of two sites it is on the one that is lowest at a charge of +1, by 0.02 eV in PBEsol. Its other charges were started only there, and on another site its levels may differ.", "VASP then ran HSE06 on five of the defect's structures and on the perfect cell, with the atoms held. Those are the states that were stable in r²SCAN or might become so, and the hybrid hasn't tested any other charge. The valence-band top is the perfect cell's highest level, moved by r²SCAN's step from its k-point to the true top, and the gap of 1.8 eV is HSE06's by our DFT code.", "As the Fermi level rises through the gap, the defect's charge goes from +1 to −1. (+1/−1) lies 0.55 eV above the valence-band top and 1.23 eV below the conduction-band bottom. It takes more than one electron at once (negative U), and there the charge 0 lies 0.13 eV higher.", "Counting from the valence-band top, the study from r²SCAN's energies, in the same gap, has (+1/−1) at 0.53 eV.", "At a charge of +1, it has 3 P at 2.34 to 2.39 Å and 1 Ga at 3.51 Å, where Sr had 6 P at 3.00 to 3.48 Å and 1 Ga at 3.43 Å (of which 3 P are now 4.08 to 4.30 Å away), and lies 1.2 Å off the site. At a charge of −1, it has 3 P at 2.64 to 3.30 Å and 1 Ga at 3.38 Å, where Sr had 6 P at 3.00 to 3.48 Å and 1 Ga at 3.43 Å (of which 3 P are now 3.38 to 3.69 Å away), and lies 0.4 Å off the site.", "The remaining notes are on the crystal's structure and ground state.", "Learned potentials relaxed some other structures of this formula and put them higher, and DFT didn't calculate them, so one may still be lower."]}, "run_times": {"this_property": ["Our DFT code, r²SCAN single point (18 atoms, 24 k-points): 11 s on 4 vCPUs (AMD EPYC).", "Our DFT code, HSE06 single point with band energies (18 atoms, 36 k-points, bands at 4 k-points): 2.8 min on 32 vCPUs (AMD EPYC).", "Our DFT code, r²SCAN single point with band energies (18 atoms, 50 k-points, bands at 4 k-points): 15 s on 4 vCPUs (AMD EPYC).", "Our DFT code, r²SCAN DFPT Γ-point phonons, permittivity and Born charges with their ground state (18 atoms, 32 k-points, further k-points of its own for the field's response): 2.4 min on 16 vCPUs (AMD EPYC).", "pydefect, finite-size charge corrections, 28 runs: 2 to 4 s each on 4 vCPUs (AMD EPYC), summing to 80 s.", "Its runs, timed or not, include those on the perfect crystal, and the semilocal search for the defect's structures."]}}